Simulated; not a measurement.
{"formula": "ZnFe2O4", "space_group": "Fd-3m", "property": "vacancy", "of": {"defect": "O vacancy", "charge": 0}, "method": {"name": "r²SCAN+U (U = 2.5 eV on Fe) supercell, relaxed in a fixed cell", "program": "dft", "known_error": ""}, "notes": ["It is in an antiferromagnetic supercell of 112 atoms that repeats every 11.9 Å.", "With a U, the energy of elemental O has a shift that is fitted to measured formation enthalpies.", "In the compound the chemical potential of O is at most its element's, and wherever it is lower, the vacancy costs less by as much.", "Only the neutral defect was calculated, though in a crystal with a gap a charged one may cost less.", "The remaining notes are on the crystal's structure and ground state.", "In our tests on oxides, the gap in r²SCAN with a U missed measured ones by 0.5 eV on average, and was about as often too wide as too narrow.", "r²SCAN+U can choose the wrong magnetic order, or give one to a crystal that really has none."], "structure": {"origin_choice": 2, "cell": {"a": 8.449}, "sites": [["Zn", "8a", 0.125, 0.125, 0.125], ["Fe", "16d", 0.5, 0.5, 0.5], ["O", "32e", 0.26, 0.26, 0.26]], "relaxed_in": "r²SCAN+U (U = 2.5 eV on Fe)", "starting_structure": "a measured one from the Crystallography Open Database"}, "values": {"formation_energy_with_its_atom_put_in_its_element_eV": 4.38, "element_as": "O₂'s fitted energy", "change_of_net_moment_muB": 2.0}, "ground_state": {"method": "r²SCAN+U", "program": "dft", "energy_above_hull_meV_per_atom": 0, "magnetic_order": "antiferromagnetic"}, "notes_on_the_results": {"notes": ["A magnetic order or a slight distortion makes its O atoms unlike, and this is the cheapest that was calculated.", "Relaxing moves the nearest atoms: 1 Zn by 0.44 Å outwards; 3 Fe by 0.01 Å outwards on average. The only distance that shortens by 0.4 Å or more, to under 3.6 Å, is Zn–Zn, from 3.66 to 3.25 Å.", "The crystal's gap in r²SCAN+U is 1.89 eV, and the vacancy leaves 2.0 electrons in it, about 0.5 eV above the valence band, and 1.0 electrons in it, about 0.9 eV above the valence band.", "Taken as a simple anion's, the vacancy frees two electrons. A U can hold them on single atoms, so relaxations were started with them on chosen atoms, and with none chosen. In the lowest, they go mainly to 2 Fe at 2.0 Å from the empty site. The moment within those atoms' spheres is 3.4 to 3.8 μB, against 4.0 in the crystal. Of the three starts, one ended in that state. The start on 1 Fe at 2.0 Å and 1 Fe at 3.7 Å ended with them partly on 1 Fe at 3.7 Å, 0.24 eV higher, and with a net moment of 0.0 μB in the cell against the lowest's 2.0. The start with none chosen ended with them on 1 Fe at 2.0 Å and 2 Fe at 4.7 Å, 0.21 eV higher. Other placements may be lower.", "A learned potential (PET-OMat) gave DFT its first guesses, and found no other low minimum by pushing the atoms around this vacancy. Also relaxed: another O, 0.06 eV higher (its largest move is Zn's 0.48 Å, its shortest new contact is O–Zn at 3.11 Å and its highest filled level lies about 1.0 eV above the valence band)."]}, "run_times": {"this_property": ["The learned potential PET-OMat, relaxations of a supercell with a vacancy (111 atoms, 2 defect positions): 77 s on 16 vCPUs (AMD EPYC).", "r²SCAN+U relaxation in a fixed cell, 7 runs (2×2×2 k-mesh, spin-polarised): from 2.1 min (112 atoms, 5 steps) to 11 min (111 atoms, 6 steps) on 16 vCPUs (AMD EPYC), summing to 45 min.", "r²SCAN+U single point, 2 runs (28 atoms, spin-polarised): 15 s (32 k-points) and 22 s (64 k-points) on 4 vCPUs (AMD EPYC).", "r²SCAN+U single point, 2 runs (111 atoms, 16 k-points, spin-polarised): 2.9 to 3.4 min each on 16 vCPUs (AMD EPYC).", "Together these used 14 vCPU-hours.", "Its runs, timed or not, include those on the perfect crystal, but not any shared ones behind its element's energy."]}}